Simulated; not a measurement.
{"formula": "La3BO3N2", "space_group": "Pnma", "property": "point defect", "of": {"defect": "Be on B's site"}, "method": {"name": "DD-RSH-CAM supercell at one k-point, with the atoms held where r²SCAN left them after a search in PBEsol, and corrected for its size", "program": "VASP 6.6.1, with our DFT code for the band gap and the permittivities, and pydefect 0.10.1 for the correction", "known_error": "Four deep acceptors' levels were 0.4 to 1.2 eV deeper than measured."}, "notes": ["Charges from +1 to −1 were calculated, in a supercell of 108 atoms whose images lie 11.0 Å apart. There, at one mean-value k-point, away from Γ, VASP relaxed nine defect structures with PBEsol, and then, with r²SCAN, the best at each charge that the defect held. A relaxation stops, often at its first step in the second functional, once it is predicted to gain under 4 meV more in the first or 8 meV in the second, and that gain is counted. One that runs out of steps may have up to 50 meV left. The size correction (after Kumagai and Oba) uses a static permittivity of 23 to 28 by axis.", "Only the nearest neighbours are listed, so longer bonds may be left out.", "In our tests on nine oxides of Zn, Cd or main-group metals, DD-RSH-CAM's gap was always wider than the measured one, by 0.7 eV on average. So this gap may be too wide, and levels may lie nearer one edge or both than is given.", "The remaining notes are on the crystal's structure and ground state.", "The gap in r²SCAN is typically 20 to 30% too narrow, by our tests."], "caution": "Some of these results are doubtful; see the notes after them.", "structure": {"cell": {"a": 12.721, "b": 3.706, "c": 11.029}, "sites": [["La", "4c", 0.1146, 0.25, 0.1101], ["La", "4c", 0.1275, 0.25, 0.7253], ["La", "4c", 0.3844, 0.25, 0.9172], ["B", "4c", 0.2902, 0.25, 0.4181], ["O", "4c", 0.4032, 0.25, 0.4211], ["O", "4c", 0.4464, 0.25, 0.7102], ["O", "4c", 0.4668, 0.25, 0.1102], ["N", "4c", 0.2329, 0.25, 0.5319], ["N", "4c", 0.2384, 0.25, 0.3002]], "relaxed_in": "r²SCAN", "starting_structure": "a calculated one from the Materials Project"}, "values": {"host_band_gap_eV": 2.69, "stable_charges": [0, -1], "transition_levels": [{"charges": "0/-1", "above_valence_band_eV": 1.13, "below_conduction_band_eV": 1.56}]}, "ground_state": {"method": "r²SCAN", "program": "our DFT code", "energy_above_hull_meV_per_atom": 7, "magnetic_order": "none"}, "notes_on_the_results": {"notes": ["VASP then ran DD-RSH-CAM on three of the defect's structures and on the perfect cell, with the atoms held. Those are the states that were stable in r²SCAN or might become so, and the hybrid hasn't tested any other charge. The valence-band top is the perfect cell's highest level, moved by r²SCAN's step from its k-point to the true top, and the gap of 2.7 eV is DD-RSH-CAM's by our DFT code. DD-RSH-CAM's share of exact exchange falls from 100% at short range to 19% at long range, which is the inverse of the crystal's electronic permittivity, and is half way between at 0.3 Å.", "As the Fermi level rises through the gap, the defect's charge goes from 0 to −1. (0/−1) lies 1.13 eV above the valence-band top and 1.56 eV below the conduction-band bottom. No positive state was found to be stable in the gap.", "Counting from the valence-band top, the study from r²SCAN's energies, in HSE06's gap of 2.1 eV, has (0/−1) at 0.69 eV. That puts (0/−1) 1.46 eV below HSE06's conduction-band bottom.", "At a charge of −1, it has 1 O at 1.55 Å and 2 N at 1.61 Å, where B had 1 O at 1.44 Å and 2 N at 1.45 Å. At a charge of 0, with one unpaired electron and 87% of the atoms' spin on two N, it has 1 O at 1.50 Å and 2 N at 1.60 Å, where B had 1 O at 1.44 Å and 2 N at 1.45 Å.", "Much of the conduction-band bottom lies on La, whose 4f levels r²SCAN misplaces, so the defect's levels are less sure than usual."]}, "run_times": {"this_property": ["Our DFT code, r²SCAN DFPT permittivity and Born charges with their ground state (36 atoms, 60 k-points, further k-points of its own for the field's response): 4.1 min on 16 vCPUs (AMD EPYC).", "Our DFT code, RPA@r²SCAN dielectric matrix at one q-point with its ground state (36 atoms, 3 k-points, 2,169 empty bands, 100 eV screening cutoff): 3.7 min on 16 vCPUs (Intel Xeon).", "Our DFT code, DD-RSH-CAM single point (36 atoms, 32 k-points): 3.7 min on 32 vCPUs (Intel Xeon).", "Our DFT code, r²SCAN single point (36 atoms, 20 k-points): 28 s on 4 vCPUs (AMD EPYC).", "Our DFT code, HSE06 single point (36 atoms, 32 k-points): 4.6 min on 32 vCPUs (AMD EPYC).", "Our DFT code, r²SCAN single point with band energies (36 atoms, 48 k-points, bands at 4 k-points): 15 s on 16 vCPUs (AMD EPYC).", "Our DFT code, r²SCAN DFPT Γ-point phonons, permittivity and Born charges with their ground state (36 atoms, 60 k-points, further k-points of its own for the field's response): 5.7 min on 16 vCPUs (AMD EPYC).", "pydefect, finite-size charge corrections, 13 runs: 2 to 4 s each on 4 vCPUs, summing to 36 s.", "Its runs, timed or not, include those on the perfect crystal, and the semilocal search for the defect's structures."]}}